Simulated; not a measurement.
{"formula": "Tl3TaSeS3", "space_group": "R3m", "property": "spin–orbit splittings at the band edges", "method": {"name": "r²SCAN with spin–orbit coupling", "program": "dft", "known_error": "In our tests on 11 semiconductors with no atom heavier than tellurium, r²SCAN's split-off energies were typically 5% under the measured ones (in Carrier and Wei, arXiv:cond-mat/0403409), while its gaps are usually too narrow, and its spin splittings have had only one test against measurement (Sakano et al., arXiv:1205.3005)."}, "notes": ["The bands, and so the gap, were made self-consistent with spin–orbit coupling, with no atom moved.", "Coordinates of k are in the reciprocal axes of the conventional cell.", "The remaining notes are on the crystal's structure and ground state.", "The gap in r²SCAN+rVV10 is typically 20 to 30% too narrow, by our tests.", "With spin–orbit coupling a gap in r²SCAN+rVV10 is usually too narrow, so it needn't be nearer the real one than the gap without."], "structure": {"cell": {"a": 10.676, "c": 6.968}, "sites": [["Tl", "9b", 0.1558, 0.8442, 0], ["Ta", "3a", 0, 0, 0.6367], ["Se", "3a", 0, 0, 0.2886], ["S", "9b", 0.2187, 0.7813, 0.4196]], "relaxed_in": "r²SCAN+rVV10", "starting_structure": "a calculated one from the Open Quantum Materials Database"}, "values": {"r²SCAN_gap_without_the_coupling_eV": 2.5, "r²SCAN_gap_with_the_coupling_eV": 2.03, "valence_top_at": "zone-boundary point k = (0.5, 0.5, 0)", "conduction_bottom_at": "near k = (0.04, 0.92, 0.5)", "valence_spin_splitting_meV": 0, "valence_spin_splitting_coefficient_α_eV_Å": 0.18, "conduction_spin_splitting_meV": 35, "conduction_spin_splitting_coefficient_α_eV_Å": 0.36}, "ground_state": {"method": "r²SCAN+rVV10", "program": "dft", "energy_above_hull_meV_per_atom": 0, "magnetic_order": "none"}, "notes_on_the_results": {"notes": ["Without the coupling, the conduction edge at the zone-boundary point k = (0.5, 0.5, 0) has three levels within 567 meV. With it, the second pair of levels there lies 347 meV higher than the first, and the third 762 meV higher. The closest fit to one threefold level has a split-off energy of 413 meV. That doesn't count as a value, since levels so far apart may be unrelated, and fit by chance.", "Without the coupling, the valence edge isn't a threefold level that lies clear of the other bands, so it gets no split-off energy.", "Spins at the valence edge: the band's two branches lie within 1 meV of each other. Near the zone-boundary point k = (0.5, 0.5, 0) they part by 2αk, with a linear coefficient α of 0.18 eV Å along [1 1 0] and next to nothing across it. The spins keep mostly to one axis, along [1 −1 1]. Their component along it makes up 98% of their squared length, with each direction of k weighted by its splitting squared. The points that are equivalent to it, or nearly, have other axes, and over them all the share is 43%. Rashba's pattern makes up 46% of the spins' squared length, with the same weights.", "Spins at the conduction edge: the band's two branches lie 35 meV apart. The edge lies 0.049 Å⁻¹ from the zone-boundary point k = (0, 1, 0.5), where time reversal makes them meet, and 8.0 meV lower than the band there. Near that point they part by 2αk, with a linear coefficient α of 0.36 eV Å across [0 0 1] and next to nothing along it. The spins circle round the point at right angles to k, in Rashba's pattern. Their component along any one axis makes up at most 50% of their squared length, with each direction of k weighted by its splitting squared. Rashba's pattern makes up 100% of the spins' squared length, with the same weights."]}, "run_times": {"this_property": ["r²SCAN single point, 2 runs (8 atoms): 12 s (54 k-points) and 19 s (6×6×6 k-mesh) on 4 vCPUs (Intel Xeon).", "r²SCAN single point with band energies, 2 runs (8 atoms, 54 k-points): 13 s (bands at 13 k-points) and 18 s (bands at 38 k-points) on 4 vCPUs (Intel Xeon).", "r²SCAN+SOC single point with band energies (8 atoms, 54 k-points, with a search for the band edges over many further k-points): 24 s on 16 vCPUs (Intel Xeon).", "Together these used 11 vCPU-minutes."]}}